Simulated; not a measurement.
{"formula": "CaSi2B2O8", "space_group": "Pnma", "property": "Raman spectrum", "method": {"name": "harmonic modes at Γ, from force constants, Born charges and Raman tensors by perturbation theory in r²SCAN, with Placzek's formula for a powder's areas at 532 nm and 300 K, off resonance", "program": "The DFT code, with our own scripts for the modes, their symmetries and their areas", "known_error": "In our tests on 40 insulators, half of 110 measured Raman lines were met within 1.4%, and nine in ten within 7%; the line of largest area was the one that is measured strongest in 8 of 10 crystals (whose spectra we took from memory), and no efficiency was set against a measured one."}, "notes": ["Strongest means of largest area. Widths aren't calculated, and a narrow line may stand taller.", "Only a few kinds of bond are examined in naming a mode's motion, so it may also stretch others.", "The remaining notes are on the crystal's structure and ground state.", "The gap in r²SCAN is typically 20 to 30% too narrow, by our tests."], "structure": {"cell": {"a": 8.038, "b": 7.734, "c": 8.773}, "sites": [["Ca", "4c", 0.1146, 0.25, 0.0769], ["Si", "8d", 0.0531, 0.0556, 0.6925], ["B", "8d", 0.2418, 0.0794, 0.4195], ["O", "4c", 0.3168, 0.25, 0.4288], ["O", "4c", 0.4859, 0.25, 0.8366], ["O", "8d", 0.1009, 0.0786, 0.3142], ["O", "8d", 0.126, 0.0423, 0.865], ["O", "8d", 0.1935, 0.0035, 0.5681]], "relaxed_in": "r²SCAN", "starting_structure": "a measured one from the Crystallography Open Database"}, "values": {"lines_allowed_by_symmetry": 78, "strongest_line_cm-1": 609, "strongest_line_percent_of_area": 26, "strongest_line_efficiency_1e-9_per_cm_per_sr": 17, "total_efficiency_1e-9_per_cm_per_sr": 68, "lines": [{"frequency_cm-1": 113, "symmetry": "B1g", "area_percent_of_strongest": 2, "kinetic_energy_and_motion": "O 83%"}, {"frequency_cm-1": 124, "symmetry": "Ag", "area_percent_of_strongest": 11, "kinetic_energy_and_motion": "O 73%, Ca 21%"}, {"frequency_cm-1": 127, "symmetry": "Ag", "area_percent_of_strongest": 8, "kinetic_energy_and_motion": "O 60%, Ca 33%"}, {"frequency_cm-1": 138, "symmetry": "B2g", "area_percent_of_strongest": 3, "kinetic_energy_and_motion": "O 59%, Ca 36%"}, {"frequency_cm-1": 149, "symmetry": "B3g", "area_percent_of_strongest": 2, "kinetic_energy_and_motion": "Ca 67%, O 24%"}, {"frequency_cm-1": 165, "symmetry": "Ag", "area_percent_of_strongest": 9, "kinetic_energy_and_motion": "O 51%, Ca 24%, Si 19%"}, {"frequency_cm-1": 167, "symmetry": "B2g", "area_percent_of_strongest": "<1", "kinetic_energy_and_motion": "O 56%, Ca 26%, Si 17%"}, {"frequency_cm-1": 181, "symmetry": "Ag", "area_percent_of_strongest": 21, "kinetic_energy_and_motion": "Ca 56%, O 38%"}, {"frequency_cm-1": 181, "symmetry": "B1g", "area_percent_of_strongest": 3, "kinetic_energy_and_motion": "Ca 39%, O 37%, Si 24%"}, {"frequency_cm-1": 186, "symmetry": "B2g", "area_percent_of_strongest": 4, "kinetic_energy_and_motion": "Ca 76%, O 23%"}, {"frequency_cm-1": 192, "symmetry": "B1g", "area_percent_of_strongest": 4, "kinetic_energy_and_motion": "O 60%, Ca 23%"}, {"frequency_cm-1": 202, "symmetry": "B2g", "area_percent_of_strongest": "<1", "kinetic_energy_and_motion": "Ca 50%, O 37%"}, {"frequency_cm-1": 205, "symmetry": "B3g", "area_percent_of_strongest": 7, "kinetic_energy_and_motion": "O 62%, Si 22%"}, {"frequency_cm-1": 206, "symmetry": "Ag", "area_percent_of_strongest": 10, "kinetic_energy_and_motion": "Ca 53%, O 42%"}, {"frequency_cm-1": 223, "symmetry": "B3g", "area_percent_of_strongest": "<1", "kinetic_energy_and_motion": "O 86%"}, {"frequency_cm-1": 228, "symmetry": "B1g", "area_percent_of_strongest": 6, "kinetic_energy_and_motion": "O 64%, Ca 19%"}, {"frequency_cm-1": 246, "symmetry": "Ag", "area_percent_of_strongest": 39, "kinetic_energy_and_motion": "O 60%, Si 28%"}, {"frequency_cm-1": 258, "symmetry": "B2g", "area_percent_of_strongest": "<1", "kinetic_energy_and_motion": "O 83%"}, {"frequency_cm-1": 266, "symmetry": "B3g", "area_percent_of_strongest": "<1", "kinetic_energy_and_motion": "O 67%, Ca 16%"}, {"frequency_cm-1": 279, "symmetry": "B2g", "area_percent_of_strongest": 3, "kinetic_energy_and_motion": "O 85%"}, {"frequency_cm-1": 296, "symmetry": "B1g", "area_percent_of_strongest": 8, "kinetic_energy_and_motion": "O 67%, Si 19%"}, {"frequency_cm-1": 305, "symmetry": "B3g", "area_percent_of_strongest": 1, "kinetic_energy_and_motion": "O 65%, Si 30%"}, {"frequency_cm-1": 313, "symmetry": "Ag", "area_percent_of_strongest": 5, "kinetic_energy_and_motion": "O 87%"}, {"frequency_cm-1": 328, "symmetry": "B2g", "area_percent_of_strongest": "<1", "kinetic_energy_and_motion": "O 79%, B 16%"}, {"frequency_cm-1": 329, "symmetry": "B1g", "area_percent_of_strongest": 1, "kinetic_energy_and_motion": "O 45%, Si 38%"}, {"frequency_cm-1": 334, "symmetry": "B2g", "area_percent_of_strongest": "<1", "kinetic_energy_and_motion": "O 84%"}, {"frequency_cm-1": 347, "symmetry": "Ag", "area_percent_of_strongest": 19, "kinetic_energy_and_motion": "O 79%"}, {"frequency_cm-1": 358, "symmetry": "B3g", "area_percent_of_strongest": "<1", "kinetic_energy_and_motion": "O 49%, Si 36%"}, {"frequency_cm-1": 393, "symmetry": "B3g", "area_percent_of_strongest": 1, "kinetic_energy_and_motion": "O 72%, Si 24%"}, {"frequency_cm-1": 407, "symmetry": "B2g", "area_percent_of_strongest": "<1", "kinetic_energy_and_motion": "O 80%, Si 19%"}, {"frequency_cm-1": 423, "symmetry": "Ag", "area_percent_of_strongest": 7, "kinetic_energy_and_motion": "O 77%, Si 17%"}, {"frequency_cm-1": 427, "symmetry": "B1g", "area_percent_of_strongest": "<1", "kinetic_energy_and_motion": "O 52%, Si 45%"}, {"frequency_cm-1": 439, "symmetry": "Ag", "area_percent_of_strongest": 5, "kinetic_energy_and_motion": "O 87%"}, {"frequency_cm-1": 457, "symmetry": "B1g", "area_percent_of_strongest": 2, "kinetic_energy_and_motion": "O 73%, Si 21%"}, {"frequency_cm-1": 459, "symmetry": "B2g", "area_percent_of_strongest": 1, "kinetic_energy_and_motion": "O 83%"}, {"frequency_cm-1": 464, "symmetry": "B3g", "area_percent_of_strongest": "<1", "kinetic_energy_and_motion": "O 63%, Si 29%"}, {"frequency_cm-1": 479, "symmetry": "Ag", "area_percent_of_strongest": 13, "kinetic_energy_and_motion": "O 94%"}, {"frequency_cm-1": 515, "symmetry": "B2g", "area_percent_of_strongest": "<1", "kinetic_energy_and_motion": "O 76%, Si 19%"}, {"frequency_cm-1": 545, "symmetry": "B2g", "area_percent_of_strongest": "<1", "kinetic_energy_and_motion": "O 80%"}, {"frequency_cm-1": 554, "symmetry": "B3g", "area_percent_of_strongest": "<1", "kinetic_energy_and_motion": "O 74%, Si 17%"}, {"frequency_cm-1": 561, "symmetry": "Ag", "area_percent_of_strongest": 3, "kinetic_energy_and_motion": "O 72%, Si 27%"}, {"frequency_cm-1": 570, "symmetry": "B1g", "area_percent_of_strongest": "<1", "kinetic_energy_and_motion": "O 85%"}, {"frequency_cm-1": 580, "symmetry": "B2g", "area_percent_of_strongest": "<1", "kinetic_energy_and_motion": "O 80%, Si 18%"}, {"frequency_cm-1": 609, "symmetry": "Ag", "area_percent_of_strongest": 100, "kinetic_energy_and_motion": "O 86%"}, {"frequency_cm-1": 624, "symmetry": "B3g", "area_percent_of_strongest": 1, "kinetic_energy_and_motion": "O 88%"}, {"frequency_cm-1": 627, "symmetry": "B1g", "area_percent_of_strongest": "<1", "kinetic_energy_and_motion": "O 84%"}, {"frequency_cm-1": 628, "symmetry": "Ag", "area_percent_of_strongest": 13, "kinetic_energy_and_motion": "O 87%"}, {"frequency_cm-1": 636, "symmetry": "B2g", "area_percent_of_strongest": "<1", "kinetic_energy_and_motion": "O 77%, Si 19%"}, {"frequency_cm-1": 674, "symmetry": "B1g", "area_percent_of_strongest": 1, "kinetic_energy_and_motion": "O 63%, B 32%"}, {"frequency_cm-1": 716, "symmetry": "B3g", "area_percent_of_strongest": 1, "kinetic_energy_and_motion": "O 56%, B 29%"}, {"frequency_cm-1": 750, "symmetry": "B2g", "area_percent_of_strongest": "<1", "kinetic_energy_and_motion": "O 66%, Si 29%"}, {"frequency_cm-1": 773, "symmetry": "Ag", "area_percent_of_strongest": 4, "kinetic_energy_and_motion": "Si 52%, O 42%"}, {"frequency_cm-1": 778, "symmetry": "B3g", "area_percent_of_strongest": 1, "kinetic_energy_and_motion": "B 52%, O 39%"}, {"frequency_cm-1": 876, "symmetry": "B1g", "area_percent_of_strongest": "<1", "kinetic_energy_and_motion": "B 74%, O 25%; stretches B–O"}, {"frequency_cm-1": 877, "symmetry": "B2g", "area_percent_of_strongest": "<1", "kinetic_energy_and_motion": "Si 43%, B 30%, O 27%"}, {"frequency_cm-1": 898, "symmetry": "B1g", "area_percent_of_strongest": 3, "kinetic_energy_and_motion": "B 69%, Si 16%, O 15%; stretches B–O"}, {"frequency_cm-1": 905, "symmetry": "Ag", "area_percent_of_strongest": "<1", "kinetic_energy_and_motion": "B 60%, O 36%; stretches B–O"}, {"frequency_cm-1": 917, "symmetry": "Ag", "area_percent_of_strongest": 2, "kinetic_energy_and_motion": "B 39%, O 34%, Si 27%; stretches B–O"}, {"frequency_cm-1": 927, "symmetry": "B3g", "area_percent_of_strongest": 3, "kinetic_energy_and_motion": "O 61%, B 24%, Si 16%; stretches B–O"}, {"frequency_cm-1": 931, "symmetry": "B1g", "area_percent_of_strongest": "<1", "kinetic_energy_and_motion": "O 50%, Si 36%"}, {"frequency_cm-1": 946, "symmetry": "B3g", "area_percent_of_strongest": "<1", "kinetic_energy_and_motion": "B 69%, O 30%; stretches B–O"}, {"frequency_cm-1": 949, "symmetry": "Ag", "area_percent_of_strongest": 5, "kinetic_energy_and_motion": "B 43%, O 39%, Si 17%; stretches B–O"}, {"frequency_cm-1": 954, "symmetry": "B2g", "area_percent_of_strongest": "<1", "kinetic_energy_and_motion": "O 52%, B 43%; stretches B–O"}, {"frequency_cm-1": 974, "symmetry": "B3g", "area_percent_of_strongest": 2, "kinetic_energy_and_motion": "O 53%, B 24%, Si 23%; stretches B–O"}, {"frequency_cm-1": 974, "symmetry": "Ag", "area_percent_of_strongest": 10, "kinetic_energy_and_motion": "B 45%, O 42%"}, {"frequency_cm-1": 977, "symmetry": "B1g", "area_percent_of_strongest": 4, "kinetic_energy_and_motion": "O 72%, Si 26%"}, {"frequency_cm-1": 990, "symmetry": "B2g", "area_percent_of_strongest": "<1", "kinetic_energy_and_motion": "B 65%, O 24%; stretches B–O"}, {"frequency_cm-1": 1000, "symmetry": "B1g", "area_percent_of_strongest": 1, "kinetic_energy_and_motion": "O 62%, B 31%; stretches B–O"}, {"frequency_cm-1": 1004, "symmetry": "B3g", "area_percent_of_strongest": "<1", "kinetic_energy_and_motion": "O 66%, B 19%, Si 16%; stretches B–O"}, {"frequency_cm-1": 1010, "symmetry": "Ag", "area_percent_of_strongest": 2, "kinetic_energy_and_motion": "O 58%, Si 28%"}, {"frequency_cm-1": 1028, "symmetry": "B2g", "area_percent_of_strongest": 3, "kinetic_energy_and_motion": "O 40%, B 38%, Si 22%"}, {"frequency_cm-1": 1045, "symmetry": "B1g", "area_percent_of_strongest": "<1", "kinetic_energy_and_motion": "O 94%"}, {"frequency_cm-1": 1082, "symmetry": "B2g", "area_percent_of_strongest": 1, "kinetic_energy_and_motion": "O 59%, Si 23%, B 19%"}, {"frequency_cm-1": 1111, "symmetry": "Ag", "area_percent_of_strongest": 24, "kinetic_energy_and_motion": "O 54%, B 39%; stretches B–O"}, {"frequency_cm-1": 1115, "symmetry": "B3g", "area_percent_of_strongest": "<1", "kinetic_energy_and_motion": "O 73%"}, {"frequency_cm-1": 1128, "symmetry": "B3g", "area_percent_of_strongest": "<1", "kinetic_energy_and_motion": "O 70%, Si 18%"}, {"frequency_cm-1": 1154, "symmetry": "B1g", "area_percent_of_strongest": "<1", "kinetic_energy_and_motion": "O 67%, Si 17%, B 15%"}, {"frequency_cm-1": 1177, "symmetry": "B2g", "area_percent_of_strongest": 4, "kinetic_energy_and_motion": "O 51%, B 40%; stretches B–O"}], "optical_modes_by_where_symmetry_allows_them": {"Raman": "21Ag + 18B1g + 21B2g + 18B3g", "infrared": "20B1u + 17B2u + 20B3u", "neither Raman nor infrared": "18Au"}, "mean_electronic_permittivity": 2.7}, "measured": ["The measured highest Raman-active phonon that isn't an LO mode is 1175 cm⁻¹, by Raman scattering, on a natural single crystal (Huong et al., Gems & Gemology, 2017).", "A measured frequency includes anharmonicity, which a harmonic one leaves out, and a mode that the measurement doesn't see can lie higher."], "ground_state": {"method": "r²SCAN", "program": "dft", "energy_above_hull_meV_per_atom": 0, "magnetic_order": "none"}, "notes_on_the_results": {"notes": ["In the vibration at 609 cm⁻¹, with the largest move of an atom taken as 0.1 Å, the first-order changes of length include 0.00 to +0.04 Å for B–O (1.45 to 1.50 Å long, and changing most at 1.46), +0.01 to +0.04 Å for Si–O (1.62 to 1.63 Å long) and −0.10 to 0.00 Å for Ca–O (2.39 to 2.50 Å long, and changing most at 2.47).", "For the three strongest lines, the sites with at least 15% of the kinetic energy are: O3 (41%), O4 (24%) and O5 (15%) in the Ag line at 609 cm⁻¹; Si (28%), O2 (22%) and O4 (18%) in the Ag line at 246 cm⁻¹; B (39%), O3 (23%), O5 (15%) and O4 (15%) in the Ag line at 1111 cm⁻¹. An element's sites are numbered in the structure's order.", "A separate calculation of its harmonic spectrum, by frozen waves, found no imaginary mode at its own wavevectors."]}, "run_times": {"this_property": ["r²SCAN DFPT Γ-point phonons, permittivity and Born charges with their ground state (52 atoms, 3×3×3 k-mesh, further k-points of its own for the field's response): 2.2 min on 16 vCPUs (AMD EPYC).", "r²SCAN DFPT Raman tensors and χ⁽²⁾ with their ground state (52 atoms, 2×2×2 k-mesh, 3×3×3 k-mesh for the density and further k-points of its own for the field's response): 2.5 min on 16 vCPUs (Intel Xeon).", "Together these used 75 vCPU-minutes."]}}